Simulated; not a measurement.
{"formula": "Sc3In3ZrSe8", "space_group": "R-3m", "property": "point defect", "of": {"defect": "Sc vacancy"}, "method": {"name": "HSE06 supercell at one k-point, with the atoms held where r²SCAN+rVV10 left them after a search in PBEsol, and corrected for its size", "program": "VASP 6.6.1, with our DFT code for the band gap and the permittivities, our DFT code for the step to the valence-band top, and pydefect 0.10.1 for the correction", "known_error": "This sort of defect wasn't checked systematically, but donors' levels deeper than 0.1 eV were 0.3 eV from measured ones on average, and anion vacancies' 0.5 eV; those tests had no host whose gap r²SCAN closes. Any check of this hybrid's levels against measurement, here or in the notes, used r²SCAN's step from the supercell's highest filled level to the valence-band top. None was repeated with the hybrid's own step, which is used here. That step is calculated in our DFT code, and is taken to be the same in VASP."}, "notes": ["Charges from +1 to −3 were calculated, in a supercell of 60 atoms whose images lie 11.7 Å apart. There, at one mean-value k-point, away from Γ, VASP relaxed 26 defect structures with PBEsol, and then, with r²SCAN+rVV10, the best at each charge that the defect held. A relaxation stops, often at its first step in the second functional, once it is predicted to gain under 4 meV more in the first or 8 meV in the second, and that gain is counted. One that runs out of steps may have up to 50 meV left. The size correction (after Kumagai and Oba) uses a static permittivity of 26 to 39 by axis, from our DFT code's perturbation theory with r²SCAN. That functional gives this crystal next to no gap, so the permittivity is a rough one, from a coarse k-mesh that avoids the points of high symmetry, and with the response to a field in HSE06.", "At a charge of −1 or above, the vacancy's holes can bond the anions around it in many ways. So further starting structures brought those anions together, or moved one towards the empty site. The most promising new structures, if any, were also relaxed in r²SCAN+rVV10, and count where it finds them clearly lower. A still lower one isn't ruled out.", "A shallow level's depth isn't the hybrid's own, since the model takes its mass and permittivity from the study in r²SCAN."], "caution": "Some of these results are doubtful; see the notes after them.", "values": {"host_band_gap_eV": 0.29, "stable_charges": null, "transition_levels": [{"charges": "0/-1", "above_valence_band_eV": 0.0, "below_conduction_band_eV": 0.29, "kind": "shallow acceptor"}, {"charges": "-1/-2", "above_valence_band_eV": null, "below_conduction_band_eV": null}, {"charges": "-2/-3", "above_valence_band_eV": null, "below_conduction_band_eV": null}]}, "structure": {"cell": {"a": 7.719, "c": 22.773}, "sites": [["Sc", "9d", 0.5, 0, 0.5], ["In", "9e", 0.5, 0, 0], ["Zr", "3b", 0, 0, 0.5], ["Se", "6c", 0, 0, 0.2335], ["Se", "18h", 0.1662, 0.8338, 0.568]], "relaxed_in": "r²SCAN+rVV10", "starting_structure": "a calculated one from the Alexandria database"}, "ground_state": {"method": "r²SCAN+rVV10", "program": "our DFT code", "energy_above_hull_meV_per_atom": 26, "magnetic_order": "none"}, "notes_on_the_results": {"notes": ["VASP then ran HSE06 on two of the defect's structures and on the perfect cell, with the atoms held. Those are the states that were stable in r²SCAN or might become so, and the hybrid hasn't tested any other charge. The valence-band top is the perfect cell's highest level, moved by HSE06's own step from its k-point to the true top, and the gap of 0.3 eV is HSE06's by our DFT code. The step from the perfect cell's highest filled level to the valence-band top is 0.70 eV, by two HSE06 runs in our DFT code on r²SCAN+rVV10's structures: the perfect supercell at its one k-point, and the crystal's own cell on a k-mesh. Having only one k-point shifts that level, usually downwards through the exact exchange, and counting the step from it cancels that error.", "A hybrid can put a charge's structures and spins in another order than r²SCAN+rVV10 does, and tends to favour bonds between anions. So any other one that r²SCAN+rVV10 had relaxed was to be repeated too, if by r²SCAN+rVV10's differences of energy it would come within 0.2 eV of being stable in HSE06, within 0.5 eV at a charge that HSE06 hadn't yet run, or within 0.8 eV where it has more such bonds than r²SCAN+rVV10's choice. None came so near.", "The level (0/−1) is shallow: no deeper state of its hole was found, and a hydrogen-like model with a calculated band mass of 0.22 free-electron masses binds it by under 0.01 eV.", "At a charge of −3, its 6 nearest Se (at first 2.71 Å away) move about 0.05 Å outwards.", "With so narrow a gap in r²SCAN the bands are far from parabolic, so the band mass is rough, and so is a shallow level's depth.", "The study in r²SCAN has these doubts, which the hybrid hasn't tested. With the Fermi level at the valence-band top, In on Sc's site and a distant vacancy of In together may cost less, so there this vacancy may turn into such a pair.", "Separate calculations, on this crystal or similar ones, suggest that, at a charge of 0, −1 or −2, the vacancy may have a lower structure than this search found, in which an atom of another element has left its own site for the empty one. So the values that this is estimated to change most aren't given, and others may be off by some tenths of an eV. The other values and notes are for the structures that were found, which may persist behind a barrier that wasn't calculated.", "The remaining notes are on the crystal's structure and ground state.", "The ground state's bands, in r²SCAN+rVV10, touch or overlap only slightly, and that functional can close a real gap."]}, "run_times": {"this_property": ["Our DFT code, r²SCAN single point, 2 runs (15 atoms): 10 s (25 k-points) and 17 s (100 k-points) on 4 vCPUs (AMD EPYC).", "Our DFT code, r²SCAN single point (15 atoms, 245 k-points): 9 s on 16 vCPUs (AMD EPYC).", "Our DFT code, r²SCAN single point with band energies, 2 runs (15 atoms, 4×4×4 k-mesh): 11 s (bands at 51 k-points) and 30 s (bands at 249 k-points) on 16 vCPUs (AMD EPYC).", "Our DFT code, r²SCAN single point with band energies, 2 runs (15 atoms, 4×4×4 k-mesh): 16 s (bands at 7 k-points) and 23 s (bands at 17 k-points) on 4 vCPUs (AMD EPYC).", "Our DFT code, HSE06 single point with band energies, 2 runs (15 atoms, 50 k-points): 2.0 min (bands at 1 k-point) and 4.1 min (bands at 3 k-points) on 16 vCPUs.", "Our DFT code, r²SCAN single point with band energies (15 atoms, 4×4×4 k-mesh, bands at 4 k-points): 20 s on 4 vCPUs (Intel Xeon).", "Our DFT code, r²SCAN DFPT permittivity and Born charges with their ground state (15 atoms, 25 k-points): 6.4 min on 16 vCPUs (Intel Xeon).", "Our DFT code, HSE06 DFPT permittivity and Born charges with their ground state (15 atoms, 25 k-points): 63 min on 32 vCPUs (Intel Xeon).", "Our DFT code, r²SCAN DFPT Γ-point phonons with their ground state (15 atoms, 25 k-points): 32 min on 16 vCPUs (Intel Xeon).", "pydefect, finite-size charge corrections, 31 runs: 2 to 3 s each on 4 vCPUs, summing to 73 s.", "Our DFT code, HSE06 single point of the perfect supercell for the step to the valence-band top (60 atoms, 1 k-point): 61 s on 16 vCPUs (Intel Xeon).", "Our DFT code, HSE06 single point with band edges for the step to the valence-band top (15 atoms, 64 k-points): 62 s on 16 vCPUs (Intel Xeon).", "Its runs, timed or not, include those on the perfect crystal, and the semilocal search for the defect's structures."]}}